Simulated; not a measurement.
{"formula": "BiCuOSe", "space_group": "P4/nmm", "property": "point defect", "of": {"defect": "Cu vacancy"}, "method": {"name": "HSE06 supercell at one k-point, with the atoms held where r²SCAN left them after a search in PBEsol, and corrected for its size", "program": "VASP 6.6.1, with our DFT code for the band gap and the permittivities, and pydefect 0.10.1 for the correction"}, "notes": ["Charges from +1 to −1 were calculated, in a supercell of 64 atoms whose images lie 11.1 Å apart. There, at one mean-value k-point, away from Γ, VASP relaxed seven defect structures with PBEsol, and then, with r²SCAN, the best at each charge that the defect held. A relaxation stops, often at its first step in the second functional, once it is predicted to gain under 4 meV more in the first or 8 meV in the second, and that gain is counted. One that runs out of steps may have up to 50 meV left. The size correction (after Kumagai and Oba) uses a static permittivity of 40 to 136 by axis.", "A shallow level's depth isn't the hybrid's own, since the model takes its mass and permittivity from the study in r²SCAN.", "The remaining notes are on the crystal's structure and ground state.", "The ground state's two gaps alone don't show whether spin–orbit coupling has inverted the bands.", "r²SCAN puts Cu's and Ag's filled d levels too high, so such a compound's gap is typically 0.6 to 1.1 eV too narrow, and can close.", "With spin–orbit coupling a gap in r²SCAN is usually too narrow, unless the bands are inverted, so it needn't be nearer the real one than the gap without."], "caution": "Some of these results are doubtful; see the notes after them.", "structure": {"origin_choice": 2, "cell": {"a": 3.916, "c": 9.035}, "sites": [["Bi", "2c", 0.25, 0.25, 0.3612], ["Cu", "2a", 0.75, 0.25, 0], ["O", "2b", 0.75, 0.25, 0.5], ["Se", "2c", 0.25, 0.25, 0.8276]], "relaxed_in": "r²SCAN", "starting_structure": "a calculated one from the Materials Project"}, "values": {"host_band_gap_eV": 1.13, "stable_charges": [0, -1], "transition_levels": [{"charges": "0/-1", "above_valence_band_eV": 0.0, "below_conduction_band_eV": 1.13, "kind": "shallow acceptor"}]}, "ground_state": {"method": "r²SCAN", "program": "our DFT code", "energy_above_hull_meV_per_atom": 0, "magnetic_order": "none"}, "notes_on_the_results": {"notes": ["VASP then ran HSE06 on two of the defect's structures and on the perfect cell, with the atoms held. Those are the states that were stable in r²SCAN or might become so, and the hybrid hasn't tested any other charge. The valence-band top is the perfect cell's highest level, moved by r²SCAN's step from its k-point to the true top, and the gap of 1.1 eV is HSE06's by our DFT code. These values leave out spin–orbit coupling, which narrows the ground state's gap by 0.35 eV.", "As the Fermi level rises through the gap, the defect's charge goes from 0 to −1. (0/−1) is shallow: no deeper state of its hole was found, and a hydrogen-like model with a calculated band mass of 0.61 free-electron masses binds it by under 0.01 eV. No positive state was found to be stable in the gap.", "Counting from the valence-band top, the study from r²SCAN's energies, in the same gap, has (0/−1) shallow, under 0.01 eV from the valence-band top by a hydrogen-like model.", "At a charge of −1, its 4 nearest Se (at first 2.50 Å away) move by under 0.05 Å on average, and its 4 nearest Cu (at first 2.77 Å away) move by under 0.05 Å on average.", "In HSE06 some of the charge is in a band at a charge of 0, so that state is left out.", "These further numbers aren't settled. A state at a charge of 0 isn't counted, since some of the charge is in a band. If it is counted, then by HSE06's own states, at 0 and −1, (0/−1) lies 0.06 eV above the valence-band top. The energy of so spread a hole depends on the cell. At its one k-point, the perfect crystal's highest filled level lies 0.11 eV below the valence-band top, and the hole gains up to 0.12 eV by exchange with itself."], "on_the_method": {"known_error": "This sort of defect wasn't checked systematically, but donors' levels deeper than 0.1 eV were 0.3 eV from measured ones on average, and anion vacancies' 0.5 eV."}}, "run_times": {"this_property": ["Our DFT code, r²SCAN single point (8 atoms, 64 k-points): 7 s on 4 vCPUs (Intel Xeon).", "Our DFT code, r²SCAN single point (8 atoms, 256 k-points): 6 s on 4 vCPUs (Intel Xeon).", "Our DFT code, HSE06 single point with band energies (8 atoms, 147 k-points, bands at 6 k-points): 1.7 min on 16 vCPUs (Intel Xeon).", "Our DFT code, r²SCAN single point with band energies (8 atoms, 128 k-points, bands at 4 k-points): 8 s on 4 vCPUs (Intel Xeon).", "Our DFT code, r²SCAN DFPT Γ-point phonons, permittivity and Born charges with their ground state (8 atoms, 256 k-points, 1,014-point k-mesh for the density and further k-points of its own for the field's response): 2.1 min on 4 vCPUs (AMD EPYC 9R45).", "Our DFT code, r²SCAN DFPT Γ-point phonons with their ground state (8 atoms, 1,152 k-points): 6 s on one H100 GPU.", "pydefect, finite-size charge corrections, 7 runs: 2 to 3 s each on 4 vCPUs (AMD EPYC), summing to 17 s.", "Its runs, timed or not, include those on the perfect crystal, and the semilocal search for the defect's structures."]}}